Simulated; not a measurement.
{"formula": "Zr4CuZn", "space_group": "I422", "property": "electric field gradients and quadrupole couplings", "method": {"name": "r²SCAN", "program": "dft", "known_error": "In our tests on 74 crystals, 83 quadrupole couplings of various elements lay typically 10% from the measured ones, and within 25% four times in five, though small ones can be far off."}, "notes": ["The gradients are for atoms at rest. Vzz is the tensor's principal value of largest size. A coupling is the size of eQVzz/h, for the isotope's tabulated quadrupole moment Q (Stone, IAEA, INDC(NDS)-0833, 2021)."], "caution": "Some of these results are doubtful; see the notes after them.", "values": {"sites": {"Zr": {"Vzz_1e21_V_per_m2": 8.07, "asymmetry": 1.0, "isotope": "91Zr", "quadrupole_coupling_size_MHz": 34.3, "highest_NQR_line_MHz": 9.09}, "Cu": {"Vzz_1e21_V_per_m2": 3.21, "asymmetry": 0.0, "Vzz_axis": "along c (towards a neighbouring Zn)", "isotope": "63Cu", "quadrupole_coupling_size_MHz": 17.0, "highest_NQR_line_MHz": 8.52}, "Zn": {"Vzz_1e21_V_per_m2": 4.33, "asymmetry": 0.0, "isotope": "67Zn", "quadrupole_coupling_size_MHz": 12.8, "highest_NQR_line_MHz": 3.83}}}, "structure": {"cell": {"a": 6.939, "c": 4.862}, "sites": [["Zr", "8j", 0.3459, 0.8459, 0.25], ["Cu", "2a", 0, 0, 0], ["Zn", "2b", 0, 0, 0.5]], "relaxed_in": "r²SCAN", "starting_structure": "a calculated one from the Alexandria database"}, "ground_state": {"method": "r²SCAN", "program": "dft", "energy_above_hull_meV_per_atom": 18, "magnetic_order": "none"}, "notes_on_the_results": {"notes": ["By Löwdin's projections, Cu's d orbitals hold 9.67 electrons, and dxy + dx²−y² − (dxz + dyz)/2 − dz² is −0.02, with z along the axis of Vzz. These counts move charge from anions to cations, so they compare only between sites with like neighbours, and to about 0.03 electron. A positive imbalance makes Vzz more positive, but uneven p orbitals, which aren't counted, often outweigh it.", "At Zr and Zn, a coarser mesh of k-points may change the gradient by up to a quarter, or by 0.04 × 10²¹ V/m² where it is small.", "Where the asymmetry is near 1, Vzz's sign and axis say little.", "The remaining notes are on the crystal's structure and ground state.", "Another structure of this formula, one from OQMD in space group P4/mmm, lies 7 meV per atom below the crystal."]}, "run_times": {"this_property": ["r²SCAN single point with electric field gradients (6 atoms, 4,000 k-points): 18 s on 16 vCPUs (AMD EPYC).", "r²SCAN single point with electric field gradients (6 atoms, 13×13×13 k-mesh): 39 s on 4 vCPUs (AMD EPYC).", "r²SCAN single point (6 atoms, 720 k-points): 23 s on 4 vCPUs (Intel Xeon).", "Together these used 8.9 vCPU-minutes."]}}